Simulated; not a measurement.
{"formula": "CsBe2VF8", "space_group": "R-3", "property": "effective masses", "method": {"name": "r²SCAN+U without spin–orbit coupling or phonons, as the bare bands' conductivity masses, averaged over each edge's carriers at 300 K", "program": "The DFT code and BoltzTraP2 26.3.1"}, "notes": ["A carrier's mass is the harmonic mean over directions.", "The distance to the next band is the least at one k-point, among the states within 0.1 eV of the edge.", "A density-of-states mass is that of one band with both spins which would hold as many carriers.", "The moments are held in their order, which a real crystal may have lost at 300 K. Another order, even of nearly the same energy, can halve or double a heavy mass.", "Values are capped at 50 mₑ. A heavier mass is only rough, and the interpolation's noise can make it far too light.", "These masses can depend strongly on the U, and with the same U two codes differed by a quarter in one of our tests. Real carriers in such a crystal may hop as small polarons, which are left out.", "Coordinates of k are in the reciprocal axes of the conventional cell.", "The remaining notes are on the crystal's structure and ground state.", "In our tests on five chlorides and bromides, the gap in r²SCAN with a U was up to 1.5 eV too narrow. We have tested no fluoride, whose gap may be several eV too narrow.", "r²SCAN+U can choose the wrong magnetic order, or give one to a crystal that really has none."], "caution": "Some of these results are doubtful; see the notes after them.", "values": {"electron_mass_mₑ": "over 50", "electron_masses_by_direction_mₑ": {"in the ab plane": "over 50", "along c": "over 50"}, "electron_density_of_states_mass_mₑ": 21, "effective_density_of_conduction_states_at_300_K_per_cm3": 2.4e+21, "conduction_bottom_at": "Γ", "distance_to_the_next_conduction_band_of_its_spin_eV": 2.24, "distance_to_the_conduction_bottom_of_the_other_spin_eV": 1.29, "hole_mass_mₑ": 35, "hole_masses_by_direction_mₑ": {"in the ab plane": 24, "along c": "over 50"}, "hole_density_of_states_mass_mₑ": 19, "effective_density_of_valence_states_at_300_K_per_cm3": 2e+21, "valence_top_at": "zone-boundary point k = (0.5, 0, 0.5)", "distance_to_the_next_valence_band_of_its_spin_eV": 0.0, "distance_to_the_valence_top_of_the_other_spin_eV": 2.37}, "structure": {"cell": {"a": 4.906, "c": 25.697}, "sites": [["Cs", "3a", 0, 0, 0], ["Be", "6c", 0, 0, 0.2328], ["V", "3b", 0, 0, 0.5], ["F", "6c", 0, 0, 0.2907], ["F", "18f", 0.0139, 0.3921, 0.8775]], "relaxed_in": "r²SCAN+U (U = 1 eV on V)", "starting_structure": "a calculated one from the Alexandria database"}, "ground_state": {"method": "r²SCAN+U", "program": "dft", "energy_above_hull_meV_per_atom": 5, "magnetic_order": "ferromagnetic", "kind_of_order_is_decided_in_this_method": false}, "notes_on_the_results": {"notes": ["Electrons, whose edge lies at Γ: 240 mₑ in the ab plane and 9400 along c, with a harmonic mean of 360. Their density-of-states mass, that of one band with both spins which would hold as many carriers as all their valleys do, is 20.9 mₑ. At the edge's own wavevector, the next band of its spin lies 2.32 eV higher. Among the states within 0.1 eV of the edge, that vertical distance falls to about 2.24 eV. The other spin's edge lies about 1.29 eV higher.", "Holes, whose edge lies at the zone-boundary point k = (0.5, 0, 0.5): 23.6 mₑ in the ab plane and over 3500 along c, with a harmonic mean of 35.2. Their density-of-states mass, that of one band with both spins which would hold as many carriers as all their valleys do, is 18.5 mₑ. At the edge's own wavevector, the next band of its spin lies 0.12 eV lower. Among the states within 0.1 eV of the edge, that vertical distance falls to zero. The other spin's edge lies about 2.37 eV lower.", "The gap of these bands, 1.94 eV, is well under HSE06's, 3.80, but HSE06 can overstate the gaps of such compounds, so either may be the nearer.", "The remaining notes are on the crystal's structure and ground state.", "The magnetic order is undecided, since the lowest states are too close to rank with confidence."], "on_the_method": {"known_error": "We have no test on magnets or on bands as narrow as its electrons' and holes', whose masses depend strongly on the functional and the U, and whose real carriers often hop as small polarons."}}, "run_times": {"this_property": ["r²SCAN+U single point with band energies, 4 runs (12 atoms, 256 k-points, spin-polarised): from 12 s (bands at 58 k-points) to 35 s (bands at 320 k-points) on 16 vCPUs (Intel Xeon), summing to 86 s.", "BoltzTraP2, band interpolation and Boltzmann transport (12 atoms, 3 bands, 58 irreducible k-points): 3 s on 4 vCPUs (Intel Xeon).", "Together these used 23 vCPU-minutes."]}}